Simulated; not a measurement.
{"formula": "Li7USe6", "space_group": "R3", "property": "electric field gradients and quadrupole couplings", "method": {"name": "r²SCAN", "program": "dft", "known_error": "In our tests on 74 crystals, none a known magnet or with a U, 83 quadrupole couplings lay typically 10% from the measured ones, but small ones can be far off, and in four salts with nearly degenerate d orbitals Fe's Mössbauer splittings were mostly 1.6 to 3 times too large."}, "notes": ["The gradients are for atoms at rest. Vzz is the tensor's principal value of largest size. A coupling is the size of eQVzz/h, for the isotope's tabulated quadrupole moment Q (Stone, IAEA, INDC(NDS)-0833, 2021). A site's number counts its element's sites in the structure's order.", "Spin–orbit coupling is left out, which can move the gradients at and beside U. In our tests it moved some heavy elements' by next to nothing, and Bi's in Bi₂Se₃ by over half.", "The gradients are those of the magnetic state, whose order, uneven filling of the orbitals or slight distortion can give a site a gradient or an asymmetry that the structure's symmetry forbids. Where it makes a site's atoms differ, the largest is given. An NQR line leaves out the hyperfine field of that order, which would split it.", "The remaining notes are on the crystal's structure and ground state.", "A partly filled 5f shell has several states in r²SCAN, and a calculation can end in one that is up to 0.1 eV per atom above the lowest, with another gap and another ranking of the magnetic orders.", "The ground state's moments on uranium are the spins alone, without the orbital moments that spin–orbit coupling brings. The real moments on uranium, and their order, may be quite different, or they may vanish.", "r²SCAN puts the filled 5f levels of uranium too high and the empty ones too low, so the real gap may be much wider than r²SCAN's.", "With spin–orbit coupling a gap in r²SCAN is usually too narrow, so it needn't be nearer the real one than the gap without.", "r²SCAN can choose the wrong magnetic order, or give one to a crystal that really has none."], "caution": "Some of these results are doubtful; see the notes after them.", "structure": {"cell": {"a": 7.283, "c": 19.572}, "sites": [["Li", "3a", 0, 0, 0], ["Li", "9b", 0.004, 0.7051, 0.5532], ["Li", "9b", 0.0072, 0.3638, 0.4567], ["U", "3a", 0, 0, 0.3383], ["Se", "9b", 0.0288, 0.6746, 0.0861], ["Se", "9b", 0.0357, 0.3415, 0.9238]], "relaxed_in": "r²SCAN", "starting_structure": "a calculated one from the Alexandria database"}, "values": {"sites": {"Li1": {"Vzz_1e21_V_per_m2": 0.023, "asymmetry": 0.0, "Vzz_axis": "along c", "isotope": "7Li", "quadrupole_coupling_size_MHz": 0.023, "highest_NQR_line_MHz": 0.011}, "Li2": {"Vzz_1e21_V_per_m2": -0.036, "asymmetry": 0.63, "Vzz_axis": "at right angles to c", "isotope": "7Li", "quadrupole_coupling_size_MHz": 0.035, "highest_NQR_line_MHz": 0.019}, "Li3": {"Vzz_1e21_V_per_m2": -0.04, "asymmetry": 0.89, "Vzz_axis": "at 29° to its shortest bond (to Se)", "isotope": "7Li", "quadrupole_coupling_size_MHz": 0.039, "highest_NQR_line_MHz": 0.022}, "U": {"Vzz_1e21_V_per_m2": null}, "Se1": {"Vzz_1e21_V_per_m2": -2.88, "asymmetry": 0.3}, "Se2": {"Vzz_1e21_V_per_m2": -3.01, "asymmetry": 0.9}}}, "ground_state": {"method": "r²SCAN", "program": "dft", "energy_above_hull_meV_per_atom": 21, "magnetic_order": "antiferromagnetic"}, "notes_on_the_results": {"notes": ["In 10²¹ V/m², Vzz comes out as +0.41 (asymmetry 0.00) at U. That isn't given as a value, since the f shell may be partly filled, and this calculation can't be relied on for which of its orbitals are filled.", "Where the asymmetry is near 1, Vzz's sign and axis say little.", "The remaining notes are on the crystal's structure and ground state.", "The ground state's band edges weren't searched for again with spin–orbit coupling, so its gap with that may be too wide."]}, "run_times": {"this_property": ["r²SCAN single point with electric field gradients (28 atoms, 64 k-points, spin-polarised): 40 s on 16 vCPUs (Intel Xeon)."]}}